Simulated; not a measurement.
{"material": "NiSb on ZnO(000-1)", "family": "contacts to zinc oxide and gallium oxide", "design": {"semiconductor": "ZnO", "face": "(000-1)", "contact": "NiSb"}, "name": "NiSb on ZnO(000-1)", "semiconductor": "ZnO", "semiconductor_face": "(000-1)", "contact": "NiSb", "contact_structure": "NiAs type", "contact_space_group": "P6_3/mmc", "spin": "none, so any magnetic order is left out", "terminating_element": null, "segregated_element": null, "method": "Periodic cells of alternating semiconductor and contact, each with two interfaces and its own orientation of the contact, which takes the strain. The learned potential PET-MAD chose each cell's endings and arrangement. Our DFT code then relaxed all but the semiconductor's middle in r²SCAN (PAW, 480 eV). A barrier joins r²SCAN's Fermi level to the bulk's HSE06 band edges through the electrostatic potential in that middle, with spin–orbit coupling in the valence edge. It is the named face's, and the interface energy is the mean of that face's and the opposite one's. The interface energy is against the bulk semiconductor and the strained contact, whose strain energy is the learned potential's, at the chemical potentials given, which are in the middle of any range that is left free, and against the pure element for any added atoms. That with no reservoir has each cell at the potentials that favour it least, of those that the two crystals allow. A relaxation has settled once its forces are under 0.12 eV/Å and the next step promises under 0.03 eV, or once they are under 0.35 eV/Å and two steps have gained under 0.03 eV.", "check_against_measurements": {"summary": "This method failed its comparison with measurements on such contacts. Against published electron barriers of 28 contacts on ZnO and β-Ga₂O₃, it was 0.57 eV off (root mean square), and 0.28 eV too low on average. The difference between two contacts was 0.75 eV off, which is worse than the 0.25 eV of predicting none, as it makes barriers vary with the metal far more than measured ones do. Compounds and interface energies are unchecked. That comparison came before the search was made to favour stoichiometric faces, and a rerun of most of its cases was still worse than predicting none. The calculated gaps of ZnO and β-Ga₂O₃ are only 2.50 and 4.19 eV, against a measured 3.35 (as quoted in Allen's thesis, University of Canterbury, 2008) and 4.88 (as quoted by Mock et al., Physical Review B 96, 245205, 2017), so hole barriers are probably too low. So these values are this method's, and aren't known to be a real contact's.", "properties": {}}, "notes": ["on this polar face the barrier is rough, as the potential's slope in the semiconductor's middle is followed in a straight line to the face", "every interface is clean and at 0 K; the search lets the outer 3 to 4 Å of each crystal mix, which for a reactive metal can take up most or all of the contact, as that may be only 11 Å thick", "the search is short and can miss the lowest arrangement, and the barriers have no image lowering or band bending", "the k-mesh is shifted to leave out the zone's centre, so states at a band's very edge aren't sampled; a negative barrier means that the Fermi level lies in the band, and its size is rough", "VASP supplied the band edges' small steps from the k-mesh to the true extrema, and the spin–orbit shift", "in choosing the cells, any more or less O than a stoichiometric face has was priced at whichever end of the semiconductor's range of chemical potentials favours it least", "the search could add or remove outer atoms, so the element that meets the contact needn't be the one that usually ends this face"], "caution": "Some of these results are doubtful; see the notes after them.", "electron_barrier_eV": 0.38, "hole_barrier_eV": 2.12, "hse06_band_gap_eV": 2.5, "interface_energy_J_per_m2": 1.14, "interface_energy_with_no_reservoir_J_per_m2": 1.24, "values_are": "means over the cells", "cells_without_a_result": 0, "barrier_standard_error_eV": 0.27, "barrier_standard_error_is": "from these cells' scatter", "chemical_potentials_against_the_elements_eV": {"Zn": -1.64, "O": -1.64, "Ni": -0.25, "Sb": -0.25}, "cells": [{"contact_face": "(10-11)", "contact_strains_percent": [1.8, -1.5], "area_angstrom2": 72.7, "formula": "Ni27O72Sb30Zn72", "electron_barrier_eV": 0.1, "hole_barrier_eV": 2.4, "interface_energy_J_per_m2": 1.15, "rough_electron_barrier_at_the_opposite_face_eV": -0.11, "k_mesh": [4, 2, 1], "largest_force_eV_per_angstrom": 0.078, "relaxation_settled": true, "thickest_mixed_layer_angstrom": 0.0, "contact_atoms": 57, "contact_atoms_over_3.6_angstrom_from_the_semiconductors": 39, "structure_from_the_learned_potential": {"lattice_angstrom": [[-3.239, 5.61, 0.0], [-8.097, -8.415, 0.0], [-1.854, -6.705, 37.646]], "species": ["Sb", "Ni", "Ni", "Ni", "Sb", "Sb", "Ni", "Ni", "Ni", "Ni", "Ni", "Ni", "Sb", "Sb", "Sb", "Sb", "Sb", "Sb", "Zn", "Zn", "Zn", "Zn", "Zn", "Zn", "Zn", "Zn", "O", "O", "O", "O", "O", "O", "O", "O", "Zn", "Zn", "Zn", "Zn", "Zn", "Zn", "Zn", "Zn", "O", "O", "O", "O", "O", "O", "O", "O", "Zn", "Zn", "Zn", "Zn", "Zn", "Zn", "Zn", "Zn", "O", "O", "O", "O", "O", "O", "O", "O", "Zn", "Zn", "Zn", "Zn", "Zn", "Zn", "Zn", "Zn", "O", "O", "O", "O", "O", "O", "O", "O", "Zn", "Zn", "Zn", "Zn", "Zn", "Zn", "Zn", "Zn", "O", "O", "O", "O", "O", "O", "O", "O", "Zn", "Zn", "Zn", "Zn", "Zn", "Zn", "Zn", "Zn", "O", "O", "O", "O", "O", "O", "O", "O", "Zn", "Zn", "Zn", "Zn", "Zn", "Zn", "Zn", "Zn", "O", "O", "O", "O", "O", "O", "O", "O", "Zn", "Zn", "Zn", "Zn", "Zn", "Zn", "Zn", "Zn", "O", "O", "O", "O", "O", "O", "O", "O", "Zn", "Zn", "Zn", "Zn", "Zn", "Zn", "Zn", "Zn", "O", "O", "O", "O", "O", "O", "O", "O", "Sb", "Sb", "Ni", "Sb", "Ni", "Sb", "Sb", "Sb", "Ni", "Ni", "Ni", "Ni", "Sb", "Sb", "Sb", "Ni", "Ni", "Ni", "Sb", "Sb", "Sb", "Ni", "Ni", "Ni", "Sb", "Sb", "Sb", "Ni", "Ni", "Ni", "Sb", "Sb", "Sb", "Ni", "Ni", "Ni", "Sb", "Sb", "Sb"], "cartesian_positions_angstrom": [[-3.509, 2.692, -15.989], [-6.095, 2.457, -16.139], [-3.402, 5.257, -16.094], [-8.797, -0.359, -16.075], [-6.202, -0.111, -15.98], [-8.889, -2.914, -15.96], [-1.777, 1.131, -14.768], [-4.46, -1.677, -14.76], [-7.145, -4.504, -14.731], [-3.485, 2.681, -13.492], [-6.163, -0.162, -13.472], [-8.725, -2.955, -13.459], [-5.981, 2.348, -13.477], [-11.297, -3.204, -13.451], [-8.681, -0.438, -13.366], [-3.608, 0.158, -13.206], [-9.027, -5.469, -13.185], [-6.221, -2.689, -13.101], [-6.468, 0.038, -10.922], [-8.12, -2.787, -10.844], [-3.25, 5.61, -10.748], [-4.831, 2.808, -10.86], [-4.912, -2.79, -10.675], [-9.683, -5.618, -10.628], [-3.239, -0.014, -10.639], [-6.446, -5.606, -10.726], [-3.239, 3.729, -10.122], [-9.734, -1.873, -10.133], [-4.878, 0.966, -10.126], [-6.532, -1.797, -10.095], [-4.829, -4.663, -10.126], [-3.237, -1.909, -10.132], [-1.609, 0.919, -10.071], [-8.04, -4.636, -10.092], [-6.496, -1.836, -8.118], [-4.878, 0.949, -8.137], [-3.244, 3.739, -8.111], [-9.71, -1.87, -8.126], [-3.238, -1.884, -8.12], [-4.844, -4.673, -8.128], [-1.612, 0.932, -8.067], [-8.071, -4.649, -8.097], [-6.463, -5.61, -7.522], [-3.252, -0.002, -7.536], [-1.607, 2.818, -7.528], [-4.873, -2.795, -7.534], [-4.857, 2.812, -7.51], [-3.226, 5.607, -7.511], [-6.475, 0.022, -7.494], [-8.098, -2.788, -7.499], [-8.096, -2.799, -5.513], [-6.477, 0.007, -5.512], [-4.86, 2.806, -5.519], [-6.472, -5.607, -5.529], [-4.862, -2.801, -5.537], [-3.246, -0.001, -5.535], [-9.713, -5.606, -5.526], [0.004, 0.001, -5.517], [-9.717, -1.863, -4.912], [-4.86, -4.665, -4.913], [-3.242, -1.867, -4.918], [-8.094, -4.674, -4.917], [-6.475, -1.864, -4.912], [-4.853, 0.94, -4.911], [-3.236, 3.74, -4.915], [-1.623, 0.936, -4.923], [-9.716, -1.87, -2.929], [-4.858, -4.675, -2.929], [-3.239, -1.87, -2.929], [-8.097, -4.675, -2.929], [-6.478, -1.87, -2.929], [-4.858, 0.935, -2.929], [-3.239, 3.74, -2.929], [-1.619, 0.935, -2.929], [-8.097, -2.805, -2.296], [-6.478, 0.0, -2.296], [-4.858, 2.805, -2.296], [-6.478, -5.61, -2.296], [-4.858, -2.805, -2.296], [-3.239, 0.0, -2.296], [-9.716, -5.61, -2.296], [0.0, 0.0, -2.296], [-8.097, -2.805, -0.316], [-6.478, 0.0, -0.316], [-4.858, 2.805, -0.316], [-6.478, -5.61, -0.316], [-4.858, -2.805, -0.316], [-3.239, 0.0, -0.316], [-9.716, -5.61, -0.316], [0.0, 0.0, -0.316], [-9.716, -1.87, 0.316], [-4.858, -4.675, 0.316], [-3.239, -1.87, 0.316], [-8.097, -4.675, 0.316], [-6.478, -1.87, 0.316], [-4.858, 0.935, 0.316], [-3.239, 3.74, 0.316], [-1.619, 0.935, 0.316], [-9.716, -1.87, 2.296], [-4.858, -4.675, 2.296], [-3.239, -1.87, 2.296], [-8.097, -4.675, 2.296], [-6.478, -1.87, 2.296], [-4.858, 0.935, 2.296], [-3.239, 3.74, 2.296], [-1.619, 0.935, 2.296], [-8.097, -2.805, 2.929], [-6.478, 0.0, 2.929], [-4.858, 2.805, 2.929], [-6.478, -5.61, 2.929], [-4.858, -2.805, 2.929], [-3.239, 0.0, 2.929], [-9.716, -5.61, 2.929], [0.0, 0.0, 2.929], [-8.099, -2.802, 4.902], [-6.48, 0.001, 4.897], [-4.862, 2.806, 4.901], [-6.471, -5.62, 4.894], [-4.855, -2.801, 4.903], [-3.247, -0.017, 4.906], [-9.722, -5.617, 4.895], [0.002, -0.012, 4.894], [-9.725, -1.875, 5.545], [-4.858, -4.673, 5.541], [-3.236, -1.88, 5.574], [-8.095, -4.682, 5.51], [-6.477, -1.865, 5.54], [-4.862, 0.936, 5.541], [-3.239, 3.733, 5.552], [-1.62, 0.925, 5.523], [-8.069, -4.696, 7.465], [-1.613, 0.908, 7.48], [-4.863, 0.949, 7.503], [-4.869, -4.663, 7.504], [-6.483, -1.863, 7.506], [-3.23, 3.73, 7.519], [-9.751, -1.882, 7.516], [-3.229, -1.899, 7.558], [-8.108, -2.825, 8.081], [-3.247, 0.007, 8.11], [-9.691, -5.628, 8.123], [-6.466, -5.618, 8.151], [-4.883, -2.805, 8.174], [-6.482, 0.012, 8.169], [-0.024, -0.024, 8.196], [-4.824, 2.794, 8.212], [-8.24, -2.903, 10.019], [-3.208, -0.036, 10.06], [-9.583, -5.701, 10.054], [-6.531, 0.025, 10.111], [-6.447, -5.664, 10.132], [-4.871, -2.75, 10.154], [-4.812, 2.849, 10.196], [-0.034, 0.008, 10.187], [-3.225, -1.871, 10.613], [-9.741, -1.894, 10.692], [-6.62, -1.87, 10.709], [-8.031, -4.701, 10.777], [-4.877, 0.919, 10.805], [-4.861, -4.636, 10.826], [-3.084, 3.713, 10.847], [-1.682, 0.916, 10.818], [-7.242, -2.127, 12.759], [-2.237, 3.552, 12.834], [-7.662, -4.651, 12.813], [-4.618, 0.597, 12.866], [-2.012, 0.955, 12.843], [-5.063, -4.374, 13.01], [-2.32, -1.587, 13.302], [-7.622, -7.148, 13.246], [-4.805, -1.892, 13.281], [-6.604, -0.211, 14.194], [-9.188, -3.095, 14.296], [-3.838, 2.448, 14.365], [-7.435, -4.739, 15.434], [-1.992, 0.855, 15.451], [-4.734, -1.927, 15.708], [-4.846, -4.499, 15.837], [-7.516, -7.302, 15.817], [-2.123, -1.663, 15.879], [-2.754, 4.154, 16.054], [-5.506, 1.363, 16.057], [-8.149, -1.442, 16.016], [-3.74, -0.194, 17.255], [-6.454, -3.036, 17.236], [-9.118, -5.824, 17.185], [-1.981, -1.794, 18.42], [-4.705, -4.598, 18.413], [-7.39, -7.414, 18.388], [-5.316, 1.236, 18.672], [-8.008, -1.563, 18.641], [-2.598, 4.026, 18.67], [-2.698, 1.48, 18.907], [-5.426, -1.321, 18.937], [-8.116, -4.141, 18.89], [-3.675, -2.891, 20.052], [-6.383, -5.726, 20.044], [-0.972, -0.094, 20.052], [-5.166, 1.131, 21.264], [-7.876, -1.676, 21.25], [-2.483, 3.933, 21.284]]}, "structure_relaxed_in_r2scan": {"lattice_angstrom": [[-3.239, 5.61, 0.0], [-8.097, -8.415, 0.0], [-1.916, -6.703, 37.745]], "species": ["Sb", "Ni", "Ni", "Ni", "Sb", "Sb", "Ni", "Ni", "Ni", "Ni", "Ni", "Ni", "Sb", "Sb", "Sb", "Sb", "Sb", "Sb", "Zn", "Zn", "Zn", "Zn", "Zn", "Zn", "Zn", "Zn", "O", "O", "O", "O", "O", "O", "O", "O", "Zn", "Zn", "Zn", "Zn", "Zn", "Zn", "Zn", "Zn", "O", "O", "O", "O", "O", "O", "O", "O", "Zn", "Zn", "Zn", "Zn", "Zn", "Zn", "Zn", "Zn", "O", "O", "O", "O", "O", "O", "O", "O", "Zn", "Zn", "Zn", "Zn", "Zn", "Zn", "Zn", "Zn", "O", "O", "O", "O", "O", "O", "O", "O", "Zn", "Zn", "Zn", "Zn", "Zn", "Zn", "Zn", "Zn", "O", "O", "O", "O", "O", "O", "O", "O", "Zn", "Zn", "Zn", "Zn", "Zn", "Zn", "Zn", "Zn", "O", "O", "O", "O", "O", "O", "O", "O", "Zn", "Zn", "Zn", "Zn", "Zn", "Zn", "Zn", "Zn", "O", "O", "O", "O", "O", "O", "O", "O", "Zn", "Zn", "Zn", "Zn", "Zn", "Zn", "Zn", "Zn", "O", "O", "O", "O", "O", "O", "O", "O", "Zn", "Zn", "Zn", "Zn", "Zn", "Zn", "Zn", "Zn", "O", "O", "O", "O", "O", "O", "O", "O", "Sb", "Sb", "Ni", "Sb", "Ni", "Sb", "Sb", "Sb", "Ni", "Ni", "Ni", "Ni", "Sb", "Sb", "Sb", "Ni", "Ni", "Ni", "Sb", "Sb", "Sb", "Ni", "Ni", "Ni", "Sb", "Sb", "Sb", "Ni", "Ni", "Ni", "Sb", "Sb", "Sb", "Ni", "Ni", "Ni", "Sb", "Sb", "Sb"], "cartesian_positions_angstrom": [[-3.489, 2.686, -16.025], [-6.073, 2.464, -16.182], [-3.381, 5.247, -16.146], [-8.794, -0.356, -16.166], [-6.209, -0.093, -15.999], [-8.87, -2.904, -15.986], [-1.763, 1.113, -14.834], [-4.464, -1.677, -14.821], [-7.145, -4.513, -14.789], [-3.482, 2.679, -13.555], [-6.174, -0.167, -13.504], [-8.75, -2.94, -13.497], [-5.987, 2.368, -13.472], [-11.32, -3.191, -13.46], [-8.706, -0.41, -13.367], [-3.618, 0.144, -13.247], [-9.04, -5.48, -13.225], [-6.252, -2.695, -13.117], [-6.461, 0.011, -10.944], [-8.123, -2.81, -10.881], [-3.251, 5.602, -10.766], [-4.85, 2.801, -10.842], [-4.926, -2.801, -10.68], [-9.679, -5.631, -10.647], [-3.244, -0.01, -10.662], [-6.429, -5.621, -10.74], [-3.242, 3.716, -10.129], [-9.728, -1.894, -10.13], [-4.884, 0.957, -10.122], [-6.544, -1.81, -10.089], [-4.811, -4.674, -10.12], [-3.249, -1.905, -10.13], [-1.61, 0.909, -10.064], [-8.03, -4.656, -10.099], [-6.503, -1.84, -8.13], [-4.881, 0.944, -8.147], [-3.244, 3.734, -8.131], [-9.708, -1.879, -8.142], [-3.243, -1.883, -8.131], [-4.839, -4.679, -8.14], [-1.612, 0.927, -8.077], [-8.065, -4.654, -8.118], [-6.46, -5.619, -7.517], [-3.254, -0.003, -7.526], [-1.607, 2.815, -7.525], [-4.876, -2.8, -7.528], [-4.86, 2.81, -7.508], [-3.226, 5.599, -7.505], [-6.474, 0.015, -7.481], [-8.101, -2.798, -7.49], [-8.097, -2.803, -5.516], [-6.479, 0.005, -5.511], [-4.861, 2.806, -5.526], [-6.473, -5.611, -5.534], [-4.864, -2.803, -5.542], [-3.247, -0.003, -5.536], [-9.714, -5.607, -5.534], [0.004, -0.003, -5.521], [-9.718, -1.867, -4.905], [-4.862, -4.668, -4.907], [-3.244, -1.87, -4.913], [-8.095, -4.678, -4.911], [-6.476, -1.868, -4.905], [-4.854, 0.939, -4.905], [-3.237, 3.737, -4.91], [-1.623, 0.934, -4.918], [-9.716, -1.87, -2.929], [-4.858, -4.675, -2.929], [-3.239, -1.87, -2.929], [-8.097, -4.675, -2.929], [-6.478, -1.87, -2.929], [-4.858, 0.935, -2.929], [-3.239, 3.74, -2.929], [-1.619, 0.935, -2.929], [-8.097, -2.805, -2.296], [-6.478, 0.0, -2.296], [-4.858, 2.805, -2.296], [-6.478, -5.61, -2.296], [-4.858, -2.805, -2.296], [-3.239, 0.0, -2.296], [-9.716, -5.61, -2.296], [0.0, 0.0, -2.296], [-8.097, -2.805, -0.316], [-6.478, 0.0, -0.316], [-4.858, 2.805, -0.316], [-6.478, -5.61, -0.316], [-4.858, -2.805, -0.316], [-3.239, 0.0, -0.316], [-9.716, -5.61, -0.316], [0.0, 0.0, -0.316], [-9.716, -1.87, 0.316], [-4.858, -4.675, 0.316], [-3.239, -1.87, 0.316], [-8.097, -4.675, 0.316], [-6.478, -1.87, 0.316], [-4.858, 0.935, 0.316], [-3.239, 3.74, 0.316], [-1.619, 0.935, 0.316], [-9.716, -1.87, 2.296], [-4.858, -4.675, 2.296], [-3.239, -1.87, 2.296], [-8.097, -4.675, 2.296], [-6.478, -1.87, 2.296], [-4.858, 0.935, 2.296], [-3.239, 3.74, 2.296], [-1.619, 0.935, 2.296], [-8.097, -2.805, 2.929], [-6.478, 0.0, 2.929], [-4.858, 2.805, 2.929], [-6.478, -5.61, 2.929], [-4.858, -2.805, 2.929], [-3.239, 0.0, 2.929], [-9.716, -5.61, 2.929], [0.0, 0.0, 2.929], [-8.096, -2.803, 4.908], [-6.477, 0.001, 4.898], [-4.856, 2.805, 4.904], [-6.464, -5.623, 4.9], [-4.848, -2.802, 4.907], [-3.241, -0.022, 4.91], [-9.716, -5.621, 4.897], [0.01, -0.011, 4.899], [-9.72, -1.876, 5.545], [-4.853, -4.674, 5.534], [-3.23, -1.884, 5.572], [-8.09, -4.685, 5.496], [-6.47, -1.866, 5.527], [-4.856, 0.932, 5.525], [-3.232, 3.731, 5.539], [-1.615, 0.922, 5.513], [-8.055, -4.702, 7.456], [-1.603, 0.906, 7.476], [-4.853, 0.939, 7.491], [-4.857, -4.66, 7.505], [-6.465, -1.863, 7.499], [-3.21, 3.728, 7.51], [-9.74, -1.882, 7.531], [-3.214, -1.903, 7.566], [-8.088, -2.83, 8.051], [-3.237, 0.005, 8.096], [-9.675, -5.633, 8.11], [-6.454, -5.614, 8.135], [-4.87, -2.804, 8.166], [-6.471, 0.01, 8.156], [-0.019, -0.031, 8.177], [-4.803, 2.782, 8.184], [-8.191, -2.908, 9.995], [-3.18, -0.037, 10.051], [-9.565, -5.704, 10.049], [-6.521, 0.018, 10.104], [-6.432, -5.658, 10.129], [-4.846, -2.746, 10.158], [-4.775, 2.834, 10.167], [-0.019, 0.003, 10.182], [-3.182, -1.88, 10.57], [-9.709, -1.905, 10.611], [-6.586, -1.869, 10.708], [-8.019, -4.702, 10.774], [-4.851, 0.905, 10.798], [-4.846, -4.632, 10.803], [-3.062, 3.704, 10.829], [-1.664, 0.915, 10.811], [-7.27, -2.096, 12.766], [-2.224, 3.57, 12.84], [-7.666, -4.637, 12.837], [-4.628, 0.61, 12.861], [-2.043, 0.98, 12.88], [-5.061, -4.385, 13.014], [-2.333, -1.588, 13.245], [-7.626, -7.163, 13.254], [-4.813, -1.897, 13.303], [-6.576, -0.212, 14.244], [-9.19, -3.137, 14.372], [-3.844, 2.446, 14.377], [-7.448, -4.74, 15.471], [-2.01, 0.856, 15.478], [-4.768, -1.926, 15.731], [-4.866, -4.494, 15.868], [-7.537, -7.297, 15.832], [-2.173, -1.669, 15.868], [-2.781, 4.144, 16.066], [-5.521, 1.363, 16.082], [-8.154, -1.452, 16.036], [-3.772, -0.196, 17.29], [-6.481, -3.032, 17.29], [-9.156, -5.821, 17.218], [-2.023, -1.781, 18.437], [-4.734, -4.586, 18.442], [-7.417, -7.402, 18.4], [-5.358, 1.242, 18.702], [-8.042, -1.539, 18.66], [-2.652, 4.035, 18.688], [-2.732, 1.482, 18.937], [-5.453, -1.321, 18.988], [-8.163, -4.136, 18.926], [-3.701, -2.88, 20.098], [-6.433, -5.723, 20.086], [-1.001, -0.075, 20.087], [-5.209, 1.129, 21.305], [-7.926, -1.675, 21.294], [-2.533, 3.935, 21.328]]}}, {"contact_face": "(0001)", "contact_strains_percent": [-4.9, -4.9], "area_angstrom2": 36.3, "formula": "Ni13O36Sb15Zn36", "electron_barrier_eV": 0.65, "hole_barrier_eV": 1.85, "interface_energy_J_per_m2": 1.14, "rough_electron_barrier_at_the_opposite_face_eV": -0.49, "k_mesh": [6, 6, 1], "largest_force_eV_per_angstrom": 0.071, "relaxation_settled": true, "thickest_mixed_layer_angstrom": 0.0, "contact_atoms": 28, "contact_atoms_over_3.6_angstrom_from_the_semiconductors": 21, "structure_from_the_learned_potential": {"lattice_angstrom": [[6.478, 0.0, 0.0], [3.239, 5.61, 0.0], [-1.614, 0.911, 37.222]], "species": ["Sb", "Sb", "Sb", "Ni", "Ni", "Ni", "Sb", "Sb", "Sb", "Zn", "Zn", "Zn", "O", "Zn", "O", "O", "O", "Zn", "Zn", "Zn", "Zn", "O", "O", "O", "O", "Zn", "Zn", "Zn", "Zn", "O", "O", "O", "O", "Zn", "Zn", "Zn", "Zn", "O", "O", "O", "O", "Zn", "Zn", "Zn", "Zn", "O", "O", "O", "O", "Zn", "Zn", "Zn", "Zn", "O", "O", "O", "O", "Zn", "Zn", "Zn", "Zn", "O", "O", "O", "O", "Zn", "Zn", "Zn", "Zn", "O", "O", "O", "O", "Zn", "Zn", "Zn", "Zn", "O", "O", "O", "O", "Ni", "Sb", "Sb", "Sb", "Ni", "Ni", "Ni", "Sb", "Sb", "Sb", "Ni", "Ni", "Ni", "Sb", "Sb", "Sb", "Ni", "Ni", "Ni"], "cartesian_positions_angstrom": [[7.043, 0.975, -16.016], [7.031, 4.658, -16.017], [3.75, 2.827, -16.017], [4.861, 0.95, -14.766], [4.862, 4.69, -14.716], [8.102, 2.818, -14.529], [2.784, 0.867, -13.36], [5.831, 2.792, -13.362], [9.212, 4.8, -13.363], [4.933, 2.804, -10.798], [3.212, 0.082, -10.798], [9.671, 5.563, -10.799], [4.86, 0.946, -10.125], [8.097, 2.817, -10.489], [3.3, 3.689, -10.107], [6.503, 3.835, -10.107], [1.537, 0.927, -10.108], [4.86, 0.942, -8.127], [3.271, 3.736, -8.088], [6.474, 3.779, -8.088], [1.596, 0.922, -8.089], [8.099, 2.813, -7.55], [9.699, 5.602, -7.511], [3.236, 0.032, -7.511], [4.883, 2.804, -7.511], [-0.005, -0.001, -5.51], [1.62, 2.808, -5.532], [3.238, 0.01, -5.51], [4.865, 2.805, -5.51], [4.858, 0.939, -4.916], [6.484, 3.747, -4.924], [1.614, 0.943, -4.924], [3.239, 3.737, -4.924], [4.858, 0.935, -2.929], [6.478, 3.74, -2.929], [1.619, 0.935, -2.929], [3.239, 3.74, -2.929], [0.0, 0.0, -2.296], [1.619, 2.805, -2.296], [3.239, 0.0, -2.296], [4.858, 2.805, -2.296], [0.0, 0.0, -0.316], [1.619, 2.805, -0.316], [3.239, 0.0, -0.316], [4.858, 2.805, -0.316], [4.858, 0.935, 0.316], [6.478, 3.74, 0.316], [1.619, 0.935, 0.316], [3.239, 3.74, 0.316], [4.858, 0.935, 2.296], [6.478, 3.74, 2.296], [1.619, 0.935, 2.296], [3.239, 3.74, 2.296], [0.0, 0.0, 2.929], [1.619, 2.805, 2.929], [3.239, 0.0, 2.929], [4.858, 2.805, 2.929], [-0.002, -0.005, 4.889], [1.613, 2.808, 4.905], [3.234, -0.013, 4.904], [4.866, 2.802, 4.904], [4.858, 0.926, 5.53], [6.476, 3.736, 5.568], [1.613, 0.932, 5.529], [3.242, 3.74, 5.532], [4.863, 0.908, 7.49], [1.596, 0.933, 7.489], [3.253, 3.746, 7.493], [6.476, 3.731, 7.556], [1.648, 2.797, 8.126], [3.223, 0.02, 8.127], [4.842, 2.771, 8.133], [9.715, 5.603, 8.199], [3.164, 0.063, 10.087], [1.718, 2.817, 10.089], [4.825, 2.702, 10.099], [3.244, 5.593, 10.177], [6.478, 3.73, 10.387], [3.298, 3.73, 10.83], [1.588, 0.978, 10.837], [4.826, 0.868, 10.854], [6.49, 3.736, 12.239], [4.401, 0.111, 13.002], [1.143, 1.756, 13.037], [4.218, 3.739, 13.061], [3.25, 1.85, 14.377], [6.476, 0.001, 14.388], [6.48, 3.726, 14.599], [5.395, 1.848, 15.808], [2.18, 3.728, 15.795], [2.162, 0.004, 15.8], [6.485, 3.729, 17.15], [0.012, -0.013, 17.144], [3.244, 1.864, 17.149], [4.322, 3.73, 18.5], [4.329, -0.007, 18.493], [1.089, 1.855, 18.497], [6.487, 3.73, 19.832], [0.007, -0.01, 19.849], [3.248, 1.858, 19.846]]}, "structure_relaxed_in_r2scan": {"lattice_angstrom": [[6.478, 0.0, 0.0], [3.239, 5.61, 0.0], [-1.627, 0.932, 37.322]], "species": ["Sb", "Sb", "Sb", "Ni", "Ni", "Ni", "Sb", "Sb", "Sb", "Zn", "Zn", "Zn", "O", "Zn", "O", "O", "O", "Zn", "Zn", "Zn", "Zn", "O", "O", "O", "O", "Zn", "Zn", "Zn", "Zn", "O", "O", "O", "O", "Zn", "Zn", "Zn", "Zn", "O", "O", "O", "O", "Zn", "Zn", "Zn", "Zn", "O", "O", "O", "O", "Zn", "Zn", "Zn", "Zn", "O", "O", "O", "O", "Zn", "Zn", "Zn", "Zn", "O", "O", "O", "O", "Zn", "Zn", "Zn", "Zn", "O", "O", "O", "O", "Zn", "Zn", "Zn", "Zn", "O", "O", "O", "O", "Ni", "Sb", "Sb", "Sb", "Ni", "Ni", "Ni", "Sb", "Sb", "Sb", "Ni", "Ni", "Ni", "Sb", "Sb", "Sb", "Ni", "Ni", "Ni"], "cartesian_positions_angstrom": [[7.022, 0.993, -16.053], [7.014, 4.688, -16.069], [3.742, 2.847, -16.046], [4.845, 0.966, -14.788], [4.852, 4.713, -14.755], [8.084, 2.845, -14.58], [2.765, 0.881, -13.365], [5.82, 2.809, -13.38], [9.212, 4.808, -13.381], [4.938, 2.791, -10.819], [3.222, 0.076, -10.825], [9.669, 5.554, -10.818], [4.863, 0.938, -10.118], [8.103, 2.803, -10.493], [3.304, 3.676, -10.112], [6.51, 3.827, -10.115], [1.535, 0.914, -10.11], [4.859, 0.937, -8.141], [3.274, 3.73, -8.111], [6.473, 3.777, -8.114], [1.593, 0.913, -8.11], [8.098, 2.807, -7.545], [9.699, 5.592, -7.501], [3.232, 0.027, -7.502], [4.886, 2.802, -7.503], [-0.003, -0.003, -5.515], [1.622, 2.808, -5.542], [3.24, 0.01, -5.516], [4.869, 2.806, -5.516], [4.86, 0.938, -4.909], [6.487, 3.746, -4.917], [1.615, 0.942, -4.918], [3.241, 3.734, -4.918], [4.858, 0.935, -2.929], [6.478, 3.74, -2.929], [1.619, 0.935, -2.929], [3.239, 3.74, -2.929], [0.0, 0.0, -2.296], [1.619, 2.805, -2.296], [3.239, 0.0, -2.296], [4.858, 2.805, -2.296], [0.0, 0.0, -0.316], [1.619, 2.805, -0.316], [3.239, 0.0, -0.316], [4.858, 2.805, -0.316], [4.858, 0.935, 0.316], [6.478, 3.74, 0.316], [1.619, 0.935, 0.316], [3.239, 3.74, 0.316], [4.858, 0.935, 2.296], [6.478, 3.74, 2.296], [1.619, 0.935, 2.296], [3.239, 3.74, 2.296], [0.0, 0.0, 2.929], [1.619, 2.805, 2.929], [3.239, 0.0, 2.929], [4.858, 2.805, 2.929], [0.007, -0.005, 4.898], [1.619, 2.804, 4.913], [3.236, -0.012, 4.915], [4.87, 2.802, 4.909], [4.864, 0.926, 5.505], [6.48, 3.732, 5.546], [1.617, 0.932, 5.521], [3.246, 3.738, 5.514], [4.873, 0.906, 7.474], [1.6, 0.931, 7.501], [3.252, 3.74, 7.486], [6.483, 3.722, 7.544], [1.651, 2.799, 8.108], [3.239, 0.009, 8.073], [4.846, 2.767, 8.112], [9.713, 5.593, 8.164], [3.19, 0.057, 10.039], [1.703, 2.795, 10.094], [4.84, 2.708, 10.078], [3.262, 5.604, 10.16], [6.481, 3.736, 10.393], [3.298, 3.725, 10.837], [1.615, 0.955, 10.703], [4.84, 0.873, 10.824], [6.455, 3.781, 12.26], [4.391, 0.152, 12.984], [1.086, 1.853, 13.177], [4.152, 3.751, 12.991], [3.267, 1.878, 14.465], [6.452, -0.022, 14.463], [6.492, 3.723, 14.672], [5.402, 1.85, 15.863], [2.175, 3.726, 15.869], [2.164, -0.01, 15.824], [6.492, 3.715, 17.236], [0.029, -0.024, 17.226], [3.248, 1.832, 17.226], [4.326, 3.724, 18.577], [4.33, -0.014, 18.577], [1.092, 1.851, 18.567], [6.477, 3.745, 19.931], [-0.01, 0.008, 19.93], [3.236, 1.885, 19.928]]}}], "notes_on_the_results": {"notes": ["at electron barriers under 0.37 eV the Fermi level is inside r²SCAN's own conduction band, whose electrons may hold the barrier up", "the search could add or remove atoms at the chemical potentials given, as if from a reservoir, and the interface energy includes what that gained; had the two crystals been their only source, with pure elements left over, the same cells would give 1.24 J/m², or less if those elements reacted in turn"]}, "run_times": ["structure search with the learned potential PET-MAD, 2 runs (100 to 201 atoms): 561 to 715 s each on 16 vCPUs (AMD EPYC, Intel Xeon).", "r²SCAN relaxation in our DFT code, 2 runs (100 to 201 atoms): 94 to 344 s each on 16 vCPUs (Intel Xeon).", "r²SCAN single point in our DFT code (201 atoms): 1,610 s on 16 vCPUs (Intel Xeon).", "r²SCAN single point in our DFT code (100 atoms): 223 s on 16 vCPUs (Intel Xeon)."]}